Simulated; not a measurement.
{"material": "amorphous SiO₂/largely crystalline HfO₂ with an oxide layer of 75% Lu and 25% Be", "family": "dipole layers between amorphous silica and largely crystalline hafnia", "design": {"dopant": "Lu", "codopant": "Be", "share": 25}, "added_cations_1e14_per_cm2": {"Be": 1.81, "Lu": 5.44}, "method": "Learned potentials made this structure. NEP89 quenched the two films, and PET-MAD relaxed them, and then, with every mass set to 25 u, melted the middle of the stack at 5000 K, held it at 3200 K for 4.5 ps, cooled it to 1400 K in 9 ps and then to 100 K, and relaxed it. r²SCAN at 500 eV (PAW, Γ point, dipole correction) then relaxed it for up to 12 steps, towards 0.12 eV/Å. Atoms tagged 0 stayed where the potentials put them, and those tagged 2 moved as one body. The undoped stacks' and crystalline oxides' values were calculated beforehand in the DFT code, with the same PAW files. A threshold shift is the vacuum step of a blank, which is the same stack with a layer of HfO₂, less this stack's.", "check_against_measurements": "This method missed its check: for six elements, differences between mean shifts were 0.32 V off, where 0.25 was allowed and predicting no change gives 0.44. That supports a large change's direction, and not its size. The other quantities are unchecked. No measured shift was compared for Be. No measured shift was compared for Lu.", "limits": "There is no silicon channel, gate metal or fixed charge, and the layer was put at the interface by hand. The potentials have no explicit long-range electrostatics. PET-MAD's energies favour large dipoles more than r²SCAN's do, so it probably exaggerates differences between layers. The slab's free faces can set its gap. The melt's height is fixed by an assumed volume for each oxide, which the added thickness mostly repeats.", "note": "This is one small glass. Its step scatters from glass to glass by 0.6 to 1.2 V, depending on the layer, so only the mean of many is a prediction. A state's shares are as the DFT code divides it among the atoms, and another division would give other shares.", "zero_of_the_shifts": "The blank only adds HfO₂ to HfO₂, which should shift nothing, yet its vacuum step lies 0.26 ± 0.05 V from that of the stack with no layer, for an unknown cause. So the zero of these shifts is unsure by about that much, and those from the blank were mostly more negative than the measured ones. This layer's mean shift is negative from the blank and positive from the stack with no layer, so the calculation doesn't show which way it moves a threshold.", "threshold_shift_of_all_cells_V": {"mean": -0.246, "standard_error": 0.077, "cells": 128, "mean_from_the_stack_with_no_layer": 0.019}, "r2SCAN": {"vacuum_step_hafnia_less_silica_eV": 0.636, "slab_gap_eV": 3.472, "highest_filled_state_shares": {"O": 0.94, "Si": 0.0, "Hf": 0.06, "Lu": 0.0, "Be": 0.0}, "lowest_empty_state_shares": {"O": 0.68, "Si": 0.19, "Hf": 0.04, "Lu": 0.09, "Be": 0.01}, "threshold_shift_V": -1.09, "largest_force_left_eV_per_angstrom": 0.079, "dopants": {"Be": {"effective_coordination_number": 3.34, "oxygen_bond_angstrom": 1.608, "share_of_its_oxygens_on_Si": 0.43, "share_of_its_oxygens_on_Hf": 0.71}, "Lu": {"effective_coordination_number": 5.17, "oxygen_bond_angstrom": 2.21, "share_of_its_oxygens_on_Si": 0.32, "share_of_its_oxygens_on_Hf": 0.72}}, "Si_O_Si_bridges": 43, "oxygens_on_one_Si": 10, "O_O_bonds": 0}, "structure_from_the_learned_potentials": {"cell_angstrom": [10.5, 10.5, 29.0], "elements": "O O Si Si Si O O O Si O O Si O O Si O Si O Si Si O O O O O Si O Si O O O O Si O Si Si O O Si O O O O Si O O O O O O Si O O Si O O O O O O Si O Si O Si Si O O O Si Si O O O O O O O Hf O O Hf O Hf O Hf Hf O Hf O Hf Hf O O Hf O O O Hf O O O O O O Hf O O Hf O O Hf O O Hf O Hf O Hf O Hf Hf Hf O Hf O Hf O O O Hf O O O O O O O O O Hf O O Hf Lu O Lu O O Lu O O Lu Be O O O Be O Lu O Lu O", "tags": "1110001110011001101110100001111000000010001001111010111100111110101110002211112111212211122112112221222112211121111121111221221112121211221111121111111111111111111", "positions_angstrom": [[5.335, 8.912, 10.581], [9.791, 0.821, 10.54], [0.925, 6.416, 11.14], [5.177, 0.056, 6.95], [10.236, 8.836, 7.336], [8.065, 0.122, 8.649], [6.471, 2.197, 17.385], [0.483, 0.388, 12.91], [6.768, 0.82, 12.351], [1.141, 4.42, 7.73], [4.697, 5.555, 5.77], [1.361, 3.312, 11.842], [5.958, 2.163, 12.776], [2.021, 5.082, 5.365], [1.091, 3.98, 6.163], [1.982, 7.46, 11.842], [5.9, 8.359, 11.989], [6.965, 6.523, 6.913], [9.144, 10.108, 9.724], [4.675, 4.075, 9.372], [1.129, 6.356, 9.529], [5.476, 10.496, 8.513], [8.145, 6.822, 9.35], [4.266, 1.364, 6.551], [8.49, 2.088, 6.92], [3.159, 6.142, 5.895], [2.283, 10.496, 5.58], [5.172, 10.43, 10.053], [1.249, 4.929, 11.717], [1.906, 2.489, 10.501], [5.554, 3.972, 10.735], [9.384, 10.019, 6.54], [2.674, 8.983, 6.093], [4.204, 9.258, 6.671], [2.622, 1.268, 6.563], [8.585, 3.684, 6.577], [8.774, 4.814, 7.757], [2.877, 6.382, 7.483], [2.88, 1.651, 9.492], [6.706, 0.15, 6.344], [2.934, 7.616, 5.212], [1.292, 8.655, 6.925], [1.612, 1.296, 15.617], [8.154, 0.487, 7.071], [1.854, 2.555, 5.985], [8.516, 9.073, 10.793], [3.27, 4.904, 9.514], [7.158, 7.319, 11.829], [4.112, 2.592, 9.002], [9.471, 7.399, 7.143], [6.136, 3.237, 16.17], [7.084, 4.106, 5.986], [7.491, 4.377, 12.683], [9.878, 1.224, 12.118], [6.369, 0.743, 10.785], [4.642, 7.581, 12.621], [10.009, 3.853, 5.73], [5.543, 4.683, 8.133], [6.428, 9.714, 12.892], [6.715, 4.801, 16.478], [8.456, 7.444, 10.809], [2.321, 2.968, 13.116], [3.067, 7.814, 13.017], [2.164, 1.002, 8.123], [5.998, 3.805, 12.332], [2.068, 5.464, 8.546], [10.338, 2.79, 12.128], [3.644, 0.471, 10.365], [7.042, 0.39, 15.44], [8.352, 6.4, 7.776], [6.032, 5.204, 6.66], [10.206, 9.215, 8.917], [9.273, 3.302, 22.144], [1.767, 10.162, 21.525], [9.634, 10.311, 18.016], [4.346, 3.675, 18.79], [1.707, 10.314, 18.177], [4.939, 5.63, 20.846], [3.21, 8.563, 21.974], [7.098, 6.803, 18.334], [9.293, 3.252, 17.738], [8.66, 8.575, 18.487], [9.852, 8.646, 23.789], [5.469, 3.58, 20.516], [1.798, 1.568, 23.45], [2.979, 1.526, 21.787], [8.024, 2.228, 18.916], [2.355, 5.307, 19.829], [7.788, 5.003, 14.577], [4.027, 3.344, 21.94], [8.584, 1.383, 21.939], [0.475, 0.048, 19.84], [7.395, 2.968, 15.096], [6.708, 4.718, 22.684], [5.894, 10.414, 20.737], [9.727, 6.978, 17.716], [9.664, 6.996, 21.903], [7.11, 7.709, 23.715], [5.835, 6.582, 22.763], [2.849, 8.347, 19.996], [9.778, 10.137, 21.649], [1.403, 3.518, 21.65], [1.879, 8.614, 23.604], [6.883, 1.976, 20.941], [4.517, 8.462, 16.192], [0.524, 6.889, 23.364], [1.621, 6.778, 21.665], [9.505, 1.53, 20.092], [5.799, 7.313, 19.813], [4.245, 5.624, 16.251], [1.79, 4.993, 23.673], [6.04, 0.024, 17.236], [4.639, 3.069, 15.666], [7.072, 6.914, 14.929], [0.399, 10.334, 16.392], [7.06, 0.411, 18.905], [8.618, 5.206, 21.905], [7.289, 4.029, 19.543], [3.239, 1.862, 18.482], [9.87, 8.816, 15.458], [0.798, 6.683, 19.757], [2.921, 5.139, 21.965], [0.41, 3.351, 23.344], [1.686, 4.968, 16.028], [8.28, 8.506, 22.31], [9.794, 1.386, 23.632], [3.217, 8.771, 18.039], [9.733, 5.398, 19.976], [4.468, 6.818, 18.351], [7.277, 10.299, 22.308], [2.992, 5.094, 17.88], [9.814, 5.176, 23.685], [7.579, 8.821, 20.169], [5.294, 8.354, 21.527], [7.283, 6.721, 21.27], [1.86, 6.924, 17.905], [3.84, 6.729, 23.025], [4.206, 10.487, 22.212], [7.212, 8.819, 16.92], [5.174, 9.223, 18.992], [5.749, 6.846, 16.642], [1.979, 1.55, 19.997], [4.588, 1.497, 20.108], [0.586, 10.236, 23.238], [8.568, 5.222, 18.186], [2.003, 3.212, 17.716], [2.292, 0.853, 13.745], [1.956, 8.822, 16.155], [3.063, 9.31, 13.709], [3.426, 4.586, 14.596], [8.348, 1.0, 12.724], [10.453, 8.549, 19.673], [7.86, 8.984, 14.891], [8.107, 1.546, 15.339], [2.746, 6.946, 14.353], [9.579, 1.352, 15.671], [9.86, 6.851, 11.415], [3.182, 8.467, 15.243], [9.566, 5.105, 15.335], [0.356, 3.19, 16.25], [4.081, 0.384, 17.372], [0.664, 6.908, 16.043], [4.994, 4.626, 13.251]]}, "structure_after_r2SCAN": {"cell_angstrom": [10.5, 10.5, 29.0], "elements": "O O Si Si Si O O O Si O O Si O O Si O Si O Si Si O O O O O Si O Si O O O O Si O Si Si O O Si O O O O Si O O O O O O Si O O Si O O O O O O Si O Si O Si Si O O O Si Si O O O O O O O Hf O O Hf O Hf O Hf Hf O Hf O Hf Hf O O Hf O O O Hf O O O O O O Hf O O Hf O O Hf O O Hf O Hf O Hf O Hf Hf Hf O Hf O Hf O O O Hf O O O O O O O O O Hf O O Hf Lu O Lu O O Lu O O Lu Be O O O Be O Lu O Lu O", "tags": "1110001110011001101110100001111000000010001001111010111100111110101110002211112111212211122112112221222112211121111121111221221112121211221111121111111111111111111", "positions_angstrom": [[5.173, 8.818, 10.468], [9.739, 0.671, 10.64], [0.788, 6.318, 11.121], [5.177, 0.056, 6.95], [10.236, 8.836, 7.336], [8.065, 0.122, 8.649], [5.428, 1.779, 17.332], [0.268, 0.445, 13.116], [6.585, 0.708, 12.303], [1.141, 4.42, 7.73], [4.697, 5.555, 5.77], [1.144, 3.186, 11.807], [5.593, 1.94, 12.655], [2.021, 5.082, 5.365], [1.091, 3.98, 6.163], [1.801, 7.414, 11.778], [5.699, 8.276, 11.888], [6.965, 6.523, 6.913], [9.094, 10.034, 9.742], [4.618, 4.073, 9.346], [1.047, 6.278, 9.516], [5.476, 10.496, 8.513], [8.058, 6.773, 9.33], [4.266, 1.364, 6.551], [8.49, 2.088, 6.92], [3.159, 6.142, 5.895], [2.283, 10.496, 5.58], [5.089, 10.371, 10.021], [1.14, 4.835, 11.735], [1.799, 2.462, 10.466], [5.364, 3.933, 10.77], [9.384, 10.019, 6.54], [2.674, 8.983, 6.093], [4.204, 9.258, 6.671], [2.622, 1.268, 6.563], [8.585, 3.684, 6.577], [8.774, 4.814, 7.757], [2.877, 6.382, 7.483], [2.829, 1.654, 9.496], [6.706, 0.15, 6.344], [2.934, 7.616, 5.212], [1.292, 8.655, 6.925], [0.789, 1.002, 15.851], [8.154, 0.487, 7.071], [1.854, 2.555, 5.985], [8.407, 8.972, 10.747], [3.251, 4.939, 9.52], [6.969, 7.234, 11.772], [4.02, 2.617, 8.95], [9.471, 7.399, 7.143], [5.187, 2.783, 16.075], [7.084, 4.106, 5.986], [7.142, 4.119, 12.77], [9.69, 1.16, 12.195], [6.338, 0.607, 10.721], [4.414, 7.607, 12.58], [10.009, 3.853, 5.73], [5.543, 4.683, 8.133], [6.212, 9.604, 12.812], [5.725, 4.348, 16.461], [8.322, 7.358, 10.809], [1.993, 2.772, 13.126], [2.831, 7.758, 13.004], [2.164, 1.002, 8.123], [5.661, 3.592, 12.356], [2.068, 5.464, 8.546], [10.097, 2.744, 12.023], [3.601, 0.472, 10.335], [6.165, -0.003, 15.491], [8.352, 6.4, 7.776], [6.032, 5.204, 6.66], [10.206, 9.215, 8.917], [8.21, 2.875, 22.112], [0.704, 9.736, 21.493], [8.668, 9.852, 17.94], [3.345, 3.279, 18.757], [0.7, 9.801, 18.156], [3.904, 5.218, 20.818], [2.146, 8.136, 21.942], [6.103, 6.352, 18.339], [8.276, 2.771, 17.706], [7.669, 8.166, 18.51], [8.788, 8.219, 23.757], [4.443, 3.177, 20.523], [0.734, 1.141, 23.418], [1.915, 1.099, 21.755], [6.969, 1.814, 18.883], [1.347, 4.918, 19.796], [6.907, 4.647, 14.68], [2.964, 2.918, 21.908], [7.521, 0.956, 21.907], [-0.57, -0.372, 19.818], [6.536, 2.549, 15.107], [5.645, 4.292, 22.652], [4.824, 10.009, 20.723], [8.748, 6.581, 17.737], [8.6, 6.569, 21.871], [6.047, 7.282, 23.683], [4.772, 6.156, 22.732], [1.813, 7.911, 19.971], [8.715, 9.71, 21.617], [0.339, 3.091, 21.618], [0.815, 8.187, 23.572], [5.816, 1.557, 20.917], [3.702, 8.161, 16.279], [-0.539, 6.462, 23.332], [0.558, 6.351, 21.633], [8.434, 1.075, 20.051], [4.78, 6.905, 19.812], [3.372, 5.174, 16.289], [0.727, 4.566, 23.641], [5.022, -0.423, 17.22], [3.729, 2.576, 15.412], [6.201, 6.544, 14.998], [-0.477, 9.933, 16.36], [6.036, -0.014, 18.877], [7.554, 4.779, 21.873], [6.272, 3.62, 19.523], [2.213, 1.499, 18.449], [9.01, 8.389, 15.404], [-0.227, 6.263, 19.724], [1.858, 4.712, 21.933], [-0.654, 2.924, 23.312], [0.842, 4.624, 15.777], [7.217, 8.079, 22.278], [8.73, 0.959, 23.6], [2.231, 8.344, 18.036], [8.714, 4.979, 19.939], [3.469, 6.442, 18.327], [6.214, 9.872, 22.276], [2.047, 4.727, 17.86], [8.751, 4.75, 23.653], [6.516, 8.399, 20.143], [4.231, 7.927, 21.495], [6.233, 6.305, 21.251], [0.865, 6.512, 17.864], [2.776, 6.302, 22.993], [3.142, 10.06, 22.18], [6.27, 8.394, 16.951], [4.131, 8.84, 18.985], [4.845, 6.453, 16.673], [0.924, 1.122, 19.923], [3.517, 1.088, 20.068], [-0.478, 9.809, 23.206], [7.597, 4.773, 18.127], [0.986, 2.942, 17.737], [2.03, 0.819, 14.217], [1.112, 8.383, 16.036], [2.638, 9.169, 13.82], [2.73, 4.454, 14.452], [8.123, 0.976, 12.698], [9.423, 8.129, 19.698], [6.992, 8.592, 14.962], [7.236, 1.148, 15.42], [2.513, 6.737, 14.219], [8.732, 0.934, 15.645], [9.71, 6.716, 11.398], [2.455, 8.145, 15.24], [8.607, 4.742, 15.64], [-0.565, 2.825, 16.255], [3.078, 0.054, 17.307], [-0.343, 6.496, 16.077], [4.7, 4.348, 13.409]]}, "run_times": ["melt and quench of 2 cells with the learned potential PET-MAD, 64 runs (163 atoms): 2,660 to 5,688 s each on 4 vCPUs (AMD EPYC, Intel Xeon).", "r²SCAN relaxation, 128 runs (163 atoms): 134 to 571 s each on 16 vCPUs (AMD EPYC, Intel Xeon).", "HSE06 single point, 4 runs (163 atoms): 427 to 854 s each on 16 vCPUs (AMD EPYC, Intel Xeon)."]}